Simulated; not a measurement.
{"material": "amorphous SiO₂/largely crystalline HfO₂ with an oxide layer of 50% B and 50% Sr", "family": "dipole layers between amorphous silica and largely crystalline hafnia", "design": {"dopant": "B", "codopant": "Sr", "share": 50}, "added_cations_1e14_per_cm2": {"B": 3.63, "Sr": 3.63}, "method": "Learned potentials made this structure. NEP89 quenched the two films, and PET-MAD relaxed them, and then, with every mass set to 25 u, melted the middle of the stack at 5000 K, held it at 3200 K for 4.5 ps, cooled it to 1400 K in 9 ps and then to 100 K, and relaxed it. r²SCAN at 500 eV (PAW, Γ point, dipole correction) then relaxed it for up to 12 steps, towards 0.12 eV/Å. Atoms tagged 0 stayed where the potentials put them, and those tagged 2 moved as one body. The undoped stacks' and crystalline oxides' values were calculated beforehand in the DFT code, with the same PAW files. A threshold shift is the vacuum step of a blank, which is the same stack with a layer of HfO₂, less this stack's.", "check_against_measurements": "This method missed its check: for six elements, differences between mean shifts were 0.32 V off, where 0.25 was allowed and predicting no change gives 0.44. That supports a large change's direction, and not its size. The other quantities are unchecked. No measured shift was compared for B. Measured with Sr alone, in other stacks: the most negative of five caps of unknown dose (Kirsch et al., Applied Physics Letters, 2008), whose shifts were 0.25 to 0.6 V in size (Sivasubramani et al., VLSI Symposium 2007).", "limits": "There is no silicon channel, gate metal or fixed charge, and the layer was put at the interface by hand. The potentials have no explicit long-range electrostatics. PET-MAD's energies favour large dipoles more than r²SCAN's do, so it probably exaggerates differences between layers. The slab's free faces can set its gap. The melt's height is fixed by an assumed volume for each oxide, which the added thickness mostly repeats.", "note": "This is one small glass. Its step scatters from glass to glass by 0.6 to 1.2 V, depending on the layer, so only the mean of many is a prediction. A state's shares are as the DFT code divides it among the atoms, and another division would give other shares.", "zero_of_the_shifts": "The blank only adds HfO₂ to HfO₂, which should shift nothing, yet its vacuum step lies 0.26 ± 0.05 V from that of the stack with no layer, for an unknown cause. So the zero of these shifts is unsure by about that much, and those from the blank were mostly more negative than the measured ones.", "threshold_shift_of_all_cells_V": {"mean": -0.779, "standard_error": 0.09, "cells": 127, "mean_from_the_stack_with_no_layer": -0.516}, "r2SCAN": {"vacuum_step_hafnia_less_silica_eV": -1.165, "slab_gap_eV": 3.9, "highest_filled_state_shares": {"O": 0.93, "Si": 0.0, "Hf": 0.04, "B": 0.0, "Sr": 0.02}, "lowest_empty_state_shares": {"O": 0.39, "Si": 0.0, "Hf": 0.61, "B": 0.0, "Sr": 0.0}, "threshold_shift_V": 0.249, "largest_force_left_eV_per_angstrom": 0.304, "dopants": {"B": {"effective_coordination_number": 2.67, "oxygen_bond_angstrom": 1.343, "share_of_its_oxygens_on_Si": 0.27, "share_of_its_oxygens_on_Hf": 0.45}, "Sr": {"effective_coordination_number": 5.51, "oxygen_bond_angstrom": 2.55, "share_of_its_oxygens_on_Si": 0.32, "share_of_its_oxygens_on_Hf": 0.63}}, "Si_O_Si_bridges": 45, "oxygens_on_one_Si": 6, "O_O_bonds": 0}, "structure_from_the_learned_potentials": {"cell_angstrom": [10.5, 10.5, 29.0], "elements": "O O O O O O O O O O Si O O Si O Si O Si Si Si O O Si O Si Si O O O O O O O O O Si Si Si Si O O O O Si Si Si Si O O O O O O Si O Si Si Si O Si Si O O O Si O O O O O O O O O Hf O O Hf O O O O Hf Hf O Hf Hf O O O O O O O Hf Hf Hf O O O Hf O O O O Hf O O O O O Hf Hf O O O O Hf O O O Hf Hf O O Hf Hf O O O Hf O Hf O O Hf Hf O Hf O Hf O O O O O O B O B Sr B O Sr O O Sr Sr O O B O", "tags": "111111010110011001101100110001111110100000001100101011010100010101000000212212122222111121121111122112211112221212222211212122112222211111212211111111111111111111", "positions_angstrom": [[2.125, 4.942, 11.916], [4.192, 6.595, 12.66], [9.531, 10.283, 10.96], [9.811, 1.968, 16.195], [10.18, 4.967, 10.907], [0.668, 6.269, 14.669], [4.453, 9.65, 6.802], [9.563, 0.616, 13.639], [8.537, 1.467, 6.353], [8.542, 6.919, 10.9], [3.695, 5.307, 11.746], [7.376, 3.233, 5.04], [0.946, 4.693, 7.042], [3.946, 2.576, 12.584], [5.668, 0.005, 10.537], [6.876, 3.673, 8.964], [5.668, 2.308, 6.565], [5.795, 0.086, 12.131], [1.718, 2.048, 10.352], [7.638, 4.477, 6.081], [7.617, 4.632, 10.032], [6.956, 2.116, 9.483], [7.037, 1.801, 5.826], [3.736, 7.984, 8.861], [10.203, 0.787, 15.133], [10.414, 10.319, 9.594], [4.227, 7.091, 6.454], [0.634, 2.072, 6.634], [2.06, 8.692, 6.935], [9.074, 8.638, 12.886], [3.385, 2.847, 14.046], [3.909, 5.748, 10.203], [7.359, 0.102, 12.505], [1.348, 0.497, 10.004], [9.108, 6.102, 13.394], [10.15, 5.696, 7.066], [8.392, 7.214, 12.507], [1.544, 3.213, 7.371], [5.978, 0.838, 9.212], [6.539, 0.26, 5.448], [0.088, 8.867, 8.768], [5.784, 6.479, 8.431], [7.687, 3.846, 7.579], [4.573, 2.698, 7.691], [5.393, 7.667, 12.361], [4.752, 6.961, 9.57], [0.469, 8.68, 7.186], [9.09, 5.178, 5.941], [5.553, 7.705, 10.747], [5.279, 3.87, 8.606], [5.138, 9.236, 12.826], [10.352, 9.984, 6.41], [0.67, 2.679, 11.431], [8.922, 10.196, 12.473], [9.738, 0.863, 8.54], [0.664, 4.213, 11.923], [5.798, 6.813, 6.824], [8.958, 5.579, 10.069], [4.536, 1.378, 8.647], [9.944, 0.983, 6.94], [3.575, 8.362, 7.272], [6.83, 7.227, 12.939], [6.461, 5.6, 5.994], [3.1, 2.097, 11.22], [6.073, 9.755, 6.665], [4.607, 4.01, 12.074], [9.519, 5.755, 8.559], [6.605, 8.215, 6.513], [3.15, 3.108, 7.03], [6.627, 10.364, 8.081], [1.504, 2.949, 8.959], [10.481, 7.232, 6.669], [4.643, 1.22, 22.142], [1.088, 7.425, 18.143], [1.141, 7.941, 23.532], [1.138, 9.195, 21.949], [4.668, 7.505, 18.196], [6.39, 5.357, 22.432], [4.6, 2.298, 18.338], [1.143, 6.47, 22.144], [6.389, 3.982, 23.902], [8.137, 9.197, 21.949], [9.891, 5.358, 22.432], [4.643, 2.69, 23.534], [6.856, 5.464, 16.512], [1.252, 3.71, 19.84], [9.854, 0.725, 17.989], [9.907, 4.802, 20.186], [8.14, 6.473, 22.142], [8.173, 7.303, 18.344], [6.342, 1.353, 16.587], [1.144, 3.944, 21.952], [6.37, 7.781, 20.025], [6.396, 10.288, 20.285], [2.932, 6.327, 18.562], [1.111, 8.942, 19.795], [2.87, 1.101, 18.606], [2.893, 1.542, 23.959], [2.89, 3.983, 23.91], [9.904, 10.287, 20.149], [7.998, 3.602, 19.922], [9.886, 1.543, 23.959], [2.893, 6.794, 23.96], [4.603, 4.978, 18.295], [8.022, 4.78, 18.343], [6.322, 6.307, 18.558], [4.636, 10.281, 18.29], [6.39, 9.234, 23.907], [8.141, 1.225, 22.133], [4.641, 6.472, 22.14], [2.871, 10.322, 20.285], [9.888, 0.107, 22.433], [4.621, 3.663, 19.838], [6.39, 6.791, 23.959], [9.891, 6.793, 23.958], [4.647, 9.196, 21.947], [4.638, 3.945, 21.951], [2.89, 0.108, 22.432], [2.878, 7.802, 19.965], [6.324, 2.534, 20.084], [1.14, 1.22, 22.149], [4.664, 8.943, 19.802], [4.642, 7.941, 23.532], [8.043, 10.116, 18.215], [2.891, 9.234, 23.901], [8.141, 2.691, 23.528], [6.447, 1.073, 18.521], [6.372, 5.084, 20.266], [8.141, 3.949, 21.946], [6.395, 1.54, 23.956], [8.14, 7.942, 23.533], [9.889, 3.985, 23.903], [6.393, 0.105, 22.431], [2.893, 5.099, 20.271], [2.898, 2.543, 20.101], [9.942, 6.232, 18.577], [8.155, 8.871, 19.797], [2.672, 1.715, 16.593], [1.141, 2.693, 23.536], [1.247, 10.18, 18.194], [2.892, 5.355, 22.436], [9.886, 9.234, 23.904], [9.941, 7.705, 20.065], [9.389, 5.466, 16.642], [2.947, 10.057, 15.566], [8.464, 2.048, 18.809], [9.987, 10.023, 16.126], [10.314, 5.666, 13.886], [4.964, 7.498, 15.253], [8.094, 5.206, 16.958], [1.166, 8.315, 15.811], [4.07, 6.839, 15.804], [1.278, 1.04, 14.776], [4.942, 3.243, 16.066], [0.778, 2.137, 18.737], [5.109, 1.402, 12.746], [1.008, 3.807, 15.81], [5.286, 9.858, 15.733], [1.29, 4.911, 18.228], [0.118, 4.319, 13.452], [2.351, 0.76, 15.629], [3.077, 6.222, 16.335]]}, "structure_after_r2SCAN": {"cell_angstrom": [10.5, 10.5, 29.0], "elements": "O O O O O O O O O O Si O O Si O Si O Si Si Si O O Si O Si Si O O O O O O O O O Si Si Si Si O O O O Si Si Si Si O O O O O O Si O Si Si Si O Si Si O O O Si O O O O O O O O O Hf O O Hf O O O O Hf Hf O Hf Hf O O O O O O O Hf Hf Hf O O O Hf O O O O Hf O O O O O Hf Hf O O O O Hf O O O Hf Hf O O Hf Hf O O O Hf O Hf O O Hf Hf O Hf O Hf O O O O O O B O B Sr B O Sr O O Sr Sr O O B O", "tags": "111111010110011001101100110001111110100000001100101011010100010101000000212212122222111121121111122112211112221212222211212122112222211111212211111111111111111111", "positions_angstrom": [[2.077, 4.892, 11.85], [4.081, 6.609, 12.513], [9.479, 10.182, 10.898], [10.271, 1.354, 16.061], [10.171, 4.892, 10.849], [0.705, 6.185, 14.532], [4.453, 9.65, 6.802], [9.76, 0.422, 13.502], [8.537, 1.467, 6.353], [8.523, 6.856, 10.912], [3.635, 5.266, 11.671], [7.376, 3.233, 5.04], [0.946, 4.693, 7.042], [3.882, 2.502, 12.478], [5.69, -0.005, 10.541], [6.876, 3.673, 8.964], [5.668, 2.308, 6.565], [5.821, 0.07, 12.138], [1.708, 2.003, 10.306], [7.638, 4.477, 6.081], [7.602, 4.619, 10.036], [6.956, 2.115, 9.476], [7.037, 1.801, 5.826], [3.736, 7.984, 8.861], [10.477, 0.204, 14.951], [10.398, 10.298, 9.576], [4.227, 7.091, 6.454], [0.634, 2.072, 6.634], [2.06, 8.692, 6.935], [8.915, 8.555, 12.865], [3.152, 2.64, 13.875], [3.878, 5.689, 10.127], [7.386, 0.148, 12.513], [1.336, 0.454, 9.981], [9.049, 6.013, 13.424], [10.15, 5.696, 7.066], [8.323, 7.097, 12.516], [1.544, 3.213, 7.371], [5.978, 0.838, 9.212], [6.539, 0.26, 5.448], [0.088, 8.867, 8.768], [5.784, 6.479, 8.431], [7.687, 3.846, 7.579], [4.573, 2.698, 7.691], [5.358, 7.603, 12.294], [4.728, 6.925, 9.546], [0.469, 8.68, 7.186], [9.09, 5.178, 5.941], [5.568, 7.657, 10.7], [5.279, 3.87, 8.606], [5.207, 9.174, 12.797], [10.352, 9.984, 6.41], [0.68, 2.601, 11.412], [8.906, 10.102, 12.413], [9.738, 0.863, 8.54], [0.633, 4.141, 11.877], [5.798, 6.813, 6.824], [8.95, 5.544, 10.059], [4.536, 1.378, 8.647], [9.944, 0.983, 6.94], [3.575, 8.362, 7.272], [6.745, 7.078, 12.942], [6.461, 5.6, 5.994], [3.132, 2.046, 11.08], [6.073, 9.755, 6.665], [4.534, 3.979, 12.084], [9.519, 5.755, 8.559], [6.605, 8.215, 6.513], [3.15, 3.108, 7.03], [6.627, 10.364, 8.081], [1.504, 2.949, 8.959], [10.481, 7.232, 6.669], [4.88, 0.332, 21.78], [1.401, 6.634, 17.757], [1.378, 7.053, 23.17], [1.375, 8.307, 21.587], [4.861, 6.662, 17.817], [6.626, 4.469, 22.07], [4.864, 1.427, 18.002], [1.38, 5.582, 21.782], [6.626, 3.094, 23.54], [8.374, 8.309, 21.587], [10.127, 4.47, 22.07], [4.879, 1.802, 23.172], [7.099, 5.023, 16.116], [1.48, 2.855, 19.504], [10.076, -0.082, 17.727], [10.097, 3.964, 19.768], [8.377, 5.584, 21.78], [8.439, 6.387, 18.091], [6.657, 0.565, 16.299], [1.38, 3.056, 21.59], [6.582, 6.932, 19.641], [6.637, 9.422, 19.956], [3.176, 5.464, 18.236], [1.391, 8.107, 19.423], [3.124, 0.28, 18.247], [3.129, 0.654, 23.598], [3.127, 3.095, 23.548], [10.153, 9.416, 19.77], [8.221, 2.82, 19.521], [10.122, 0.655, 23.597], [3.129, 5.905, 23.598], [4.857, 4.114, 17.938], [8.006, 3.786, 17.801], [6.526, 5.464, 18.173], [4.902, 9.433, 17.97], [6.627, 8.345, 23.545], [8.378, 0.337, 21.771], [4.877, 5.584, 21.778], [3.096, 9.476, 19.919], [10.125, -0.781, 22.071], [4.878, 2.808, 19.488], [6.626, 5.903, 23.597], [10.127, 5.905, 23.596], [4.883, 8.308, 21.585], [4.874, 3.057, 21.589], [3.127, -0.781, 22.07], [3.122, 6.936, 19.643], [6.572, 1.7, 19.764], [1.376, 0.332, 21.787], [4.898, 8.09, 19.45], [4.879, 7.053, 23.17], [8.245, 9.229, 17.886], [3.128, 8.346, 23.539], [8.377, 1.803, 23.166], [6.7, 0.248, 18.232], [6.623, 4.246, 19.913], [8.377, 3.061, 21.584], [6.632, 0.652, 23.594], [8.376, 7.054, 23.171], [10.126, 3.097, 23.541], [6.63, -0.783, 22.069], [3.144, 4.239, 19.921], [3.154, 1.707, 19.727], [10.278, 5.451, 18.182], [8.393, 7.987, 19.452], [2.748, 1.242, 16.346], [1.377, 1.805, 23.174], [1.538, 9.347, 17.782], [3.128, 4.467, 22.074], [10.122, 8.346, 23.542], [10.248, 6.858, 19.703], [9.592, 4.673, 16.336], [3.635, 9.759, 15.378], [8.69, 1.19, 18.526], [10.096, 9.39, 15.821], [10.282, 5.561, 13.86], [4.698, 6.897, 14.967], [8.26, 4.489, 16.57], [1.686, 8.034, 15.554], [4.057, 5.981, 15.488], [1.572, 0.053, 14.571], [5.085, 2.351, 15.762], [0.986, 1.22, 18.587], [5.103, 1.394, 12.721], [1.281, 3.317, 15.436], [5.878, 8.932, 15.567], [1.512, 4.09, 17.908], [0.052, 4.218, 13.385], [2.707, 0.227, 15.396], [3.265, 5.126, 16.01]]}, "run_times": ["melt and quench of 2 cells with the learned potential PET-MAD, 64 runs (162 atoms): 2,868 to 6,389 s each on 4 vCPUs (AMD EPYC).", "r²SCAN relaxation, 128 runs (162 atoms): 114 to 1,656 s each on 16 vCPUs (AMD EPYC, Intel Xeon).", "HSE06 single point, 4 runs (162 atoms): 556 to 766 s each on 16 vCPUs (AMD EPYC, Intel Xeon)."]}